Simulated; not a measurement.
{"formula": "BaSm2CoO5", "space_group": "Immm", "property": "surface energy and band edges", "of": {"face": "(0 1 1)", "termination": "half a plane of Ba, with O at 0.58 Å beneath it as cut"}, "method": {"name": "r²SCAN+U (U = 2.3 eV on Co) on a slab, with HSE06 for the band edges that are marked so", "program": "our DFT code", "known_error": "Magnets with a gap are untested, and on ten faces of other crystals ionisation energies were on average 0.8 eV too low in r²SCAN and 0.4 eV off in HSE06, and up to 1.7 and 1.1 too low. No slab in those tests had a U."}, "notes": ["The slab was started in the crystal's magnetic order, and no other was tried at the face.", "The band edges are the crystal's own, and leave out the face's states in the gap.", "The moments are sizes, for each element's outermost atoms, however deep those lie. Each is within a sphere whose radius is about 0.4 of its atom's shortest bond, so a change in that bond at the face changes the value by that alone.", "The cut leaves half of one plane on each side, and a face that ends in a whole plane can have very different values.", "The cut breaks 20.1 Ba–O (2.94 to 2.98 Å) and 8.0 Sm–O (2.32 Å) bonds per nm², for the two new faces together.", "In the slab's middle, the orbitals that have a U started from the crystal's own filling. Near its faces they went on from a thinner slab's, which had started from that too. The free atoms were slightly shaken. The outer ions' other fillings weren't searched, and one may lie lower.", "The band edges leave out the 4f levels of Sm, which may really lie in the gap and set the ionisation energy or the affinity.", "The slab is bare and stoichiometric. A learned potential (PET-OMat) chose its cut and starting positions, from which r²SCAN+U relaxed it, with its middle held. A reconstruction may have been missed.", "The remaining notes are on the crystal's structure and ground state.", "Sm is calculated as trivalent, with its 4f electrons held in the core, so their moment and levels are left out. Its PAW file is pslibrary's, regenerated with an added f projector that was set by agreement with VASP.", "Sm's empty 4f level may really lie below the conduction band, and narrow the gap.", "In our tests on oxides, the gap in r²SCAN with a U missed measured ones by 0.5 eV on average, and was about as often too wide as too narrow.", "r²SCAN+U can choose the wrong magnetic order, or give one to a crystal that really has none."], "caution": "Some of these results are doubtful; see the notes after them.", "structure": {"cell": {"a": 3.79, "b": 5.889, "c": 11.718}, "sites": [["Ba", "2a", 0, 0, 0], ["Sm", "4j", 0.5, 0, 0.2969], ["Co", "2c", 0.5, 0.5, 0], ["O", "2d", 0.5, 0, 0.5], ["O", "8l", 0, 0.2421, 0.3523]], "relaxed_in": "r²SCAN+U (U = 2.3 eV on Co)", "starting_structure": "a measured one from the Crystallography Open Database", "slab": {"atoms": 54, "thickness_A": 15.8, "surface_cell": {"a": 6.83, "b": 7.58, "gamma": 106.1}}}, "values": {"surface_energy_J_per_m2": 1.11, "ionisation_energy_eV": 2.8, "electron_affinity_eV": 0.52, "ionisation_energy_hse06_eV": 3.25, "electron_affinity_hse06_eV": 0.17, "gap_at_face_eV": 2.06, "empty_surface_states_below_conduction_bottom_eV": 0.22, "tensile_surface_stress_averaged_over_directions_N_per_m": 1.1, "outer_atoms_move_out_from_slab_middle_A": {"Ba": -0.27}, "moment_within_spheres_of_topmost_atoms_μB": {"Co": 2.45}, "their_moment_within_spheres_in_the_crystal_μB": {"Co": 2.46}}, "ground_state": {"method": "r²SCAN+U", "program": "our DFT code", "energy_above_hull_meV_per_atom": 0, "magnetic_order_without_4f_moments": "antiferromagnetic"}, "notes_on_the_results": {"notes": ["The lowest of the face's empty states lies only 0.73 eV under the vacuum level, and so may reach well outside the face.", "In HSE06 the crystal and the slab may have their open shells in different states, so its band edges are less sure.", "The surface stress isn't converged with thickness: a thinner slab gives 0.7 N/m."]}, "run_times": {"this_property": ["The learned potential PET-OMat, first guess at the structure, which DFT may not use (18 atoms): 8 s on 4 vCPUs (AMD EPYC).", "The learned potential PET-OMat, screening and relaxations of candidate slabs, 6 runs: from 13 s (at most 96 atoms) to 10 min (at most 96 atoms, 12 faces) on 16 vCPUs (AMD EPYC), summing to 21 min.", "Our DFT code, r²SCAN+U single point, 11 runs (spin-polarised): from 19 s (18 atoms, 52 k-points) to 4.6 min (162 atoms, 4 k-points, cell with vacuum) on 16 vCPUs (AMD EPYC), summing to 19 min.", "Our DFT code, r²SCAN+U single point, 2 runs (18 atoms, spin-polarised): 22 s (45 k-points) and 27 s (48 k-points) on 4 vCPUs (AMD EPYC).", "Our DFT code, r²SCAN+U relaxation in a fixed cell, 8 runs (spin-polarised): from 30 s (18 atoms, 48 k-points, 5 steps) to 8.9 min (108 atoms, 6 k-points, cell with vacuum, 8 steps) on 16 vCPUs (AMD EPYC), summing to 25 min.", "Our DFT code, r²SCAN+U relaxation in a fixed cell (162 atoms, 3 k-points, spin-polarised, cell with vacuum, 6 steps): 11 min on 32 vCPUs (AMD EPYC).", "Our DFT code, r²SCAN+U single point with band energies, 3 runs (spin-polarised, cell with vacuum): from 2.1 min (54 atoms, 9 k-points, bands at 20 k-points) to 13 min (162 atoms, 4 k-points, bands at 14 k-points) on 16 vCPUs (AMD EPYC), summing to 21 min.", "Our DFT code, r²SCAN+U single point with band energies (18 atoms, 30 k-points, bands at 1 k-point, spin-polarised): 18 s on 4 vCPUs (AMD EPYC).", "Our DFT code, HSE06 single point with band energies (18 atoms, 30 k-points, bands at 2 k-points, spin-polarised): 3.7 min on 16 vCPUs (AMD EPYC).", "Our DFT code, HSE06 single point (72 atoms, 4 k-points, spin-polarised, cell with vacuum): 92 min on 32 vCPUs (AMD EPYC).", "Our DFT code, HSE06 single point (36 atoms, 4 k-points, spin-polarised, cell with vacuum): 29 min on 16 vCPUs (AMD EPYC).", "Our DFT code, HSE06 single point, with its SCF unconverged (108 atoms, 3 k-points, spin-polarised, cell with vacuum): 22 min on 32 vCPUs (AMD EPYC).", "Our DFT code, HSE06 single point, out of memory (108 atoms, 3 k-points, spin-polarised, cell with vacuum): 19 s on 16 vCPUs (AMD EPYC).", "Together these used 98 vCPU-hours.", "These runs were for 3 cuts of its faces together."]}}